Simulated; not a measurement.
{"material": "amorphous SiO₂/largely crystalline HfO₂ with an oxide layer of 75% Be and 25% Ca", "family": "dipole layers between amorphous silica and largely crystalline hafnia", "design": {"dopant": "Be", "codopant": "Ca", "share": 25}, "added_cations_1e14_per_cm2": {"Be": 5.44, "Ca": 1.81}, "method": "Learned potentials made this structure. NEP89 quenched the two films, and PET-MAD relaxed them, and then, with every mass set to 25 u, melted the middle of the stack at 5000 K, held it at 3200 K for 4.5 ps, cooled it to 1400 K in 9 ps and then to 100 K, and relaxed it. r²SCAN at 500 eV (PAW, Γ point, dipole correction) then relaxed it for up to 12 steps, towards 0.12 eV/Å. Atoms tagged 0 stayed where the potentials put them, and those tagged 2 moved as one body. The undoped stacks' and crystalline oxides' values were calculated beforehand in the DFT code, with the same PAW files. A threshold shift is the vacuum step of a blank, which is the same stack with a layer of HfO₂, less this stack's.", "check_against_measurements": "This method missed its check: for six elements, differences between mean shifts were 0.32 V off, where 0.25 was allowed and predicting no change gives 0.44. That supports a large change's direction, and not its size. The other quantities are unchecked. No measured shift was compared for Be. No measured shift was compared for Ca.", "limits": "There is no silicon channel, gate metal or fixed charge, and the layer was put at the interface by hand. The potentials have no explicit long-range electrostatics. PET-MAD's energies favour large dipoles more than r²SCAN's do, so it probably exaggerates differences between layers. The slab's free faces can set its gap. The melt's height is fixed by an assumed volume for each oxide, which the added thickness mostly repeats.", "note": "This is one small glass. Its step scatters from glass to glass by 0.6 to 1.2 V, depending on the layer, so only the mean of many is a prediction. A state's shares are as the DFT code divides it among the atoms, and another division would give other shares.", "zero_of_the_shifts": "The blank only adds HfO₂ to HfO₂, which should shift nothing, yet its vacuum step lies 0.26 ± 0.05 V from that of the stack with no layer, for an unknown cause. So the zero of these shifts is unsure by about that much, and those from the blank were mostly more negative than the measured ones. This layer's mean shift is negative from the blank and positive from the stack with no layer, so the calculation doesn't show which way it moves a threshold.", "threshold_shift_of_all_cells_V": {"mean": -0.222, "standard_error": 0.069, "cells": 128, "mean_from_the_stack_with_no_layer": 0.042}, "r2SCAN": {"vacuum_step_hafnia_less_silica_eV": -1.467, "slab_gap_eV": 4.086, "highest_filled_state_shares": {"O": 0.92, "Si": 0.01, "Hf": 0.0, "Ca": 0.02, "Be": 0.05}, "lowest_empty_state_shares": {"O": 0.42, "Si": 0.0, "Hf": 0.55, "Ca": 0.02, "Be": 0.0}, "threshold_shift_V": 0.237, "largest_force_left_eV_per_angstrom": 0.388, "dopants": {"Be": {"effective_coordination_number": 3.07, "oxygen_bond_angstrom": 1.576, "share_of_its_oxygens_on_Si": 0.33, "share_of_its_oxygens_on_Hf": 0.67}, "Ca": {"effective_coordination_number": 3.41, "oxygen_bond_angstrom": 2.31, "share_of_its_oxygens_on_Si": 0.22, "share_of_its_oxygens_on_Hf": 0.78}}, "Si_O_Si_bridges": 43, "oxygens_on_one_Si": 10, "O_O_bonds": 0}, "structure_from_the_learned_potentials": {"cell_angstrom": [10.5, 10.5, 28.0], "elements": "O Si O O Si Si O O O O O Si O Si O Si O O Si O O O O Si Si O Si O Si O Si O O O Si Si O O Si O O O Si O Si O Si Si Si O O O Si Si O O O Si O O O O O O O Si O O O O O O O O O Hf Hf O O O O O O O O Hf O O O O O O O Hf O O O O O O Hf Hf O O O O Hf O Hf Hf O O O Hf Hf O O O O Hf O O O Hf O Hf O O O Hf Hf Hf O Hf O Hf O Hf Hf Hf Hf O O Hf O O O O Ca O Be Be Be O Be Be Be O Ca O", "tags": "1000001100100110001011011011110010101011100100010011000011100010000010102122111222221221122212122111122111111221111212211121222222222211112211111111111111111111", "positions_angstrom": [[8.398, 9.446, 9.781], [5.124, 1.172, 6.375], [5.323, 3.706, 8.713], [8.865, 1.651, 6.078], [7.66, 2.62, 6.596], [10.136, 1.412, 7.048], [8.099, 1.506, 12.562], [4.668, 10.0, 13.511], [8.237, 4.099, 6.344], [4.528, 6.225, 8.719], [2.334, 9.334, 12.802], [8.641, 9.618, 8.204], [7.549, 8.554, 5.353], [3.437, 0.062, 12.564], [1.391, 2.208, 10.22], [0.167, 6.698, 8.739], [8.772, 8.165, 7.502], [3.753, 8.69, 9.18], [2.805, 9.951, 9.63], [9.89, 0.076, 7.926], [0.359, 4.294, 10.311], [2.952, 1.438, 13.206], [0.75, 8.021, 7.942], [8.24, 4.915, 13.215], [0.931, 9.506, 11.929], [2.434, 0.303, 8.238], [7.311, 8.723, 10.774], [8.132, 7.544, 11.544], [1.86, 3.723, 10.792], [3.172, 4.282, 10.019], [5.025, 7.752, 8.763], [9.002, 6.321, 5.534], [6.431, 2.079, 10.482], [10.246, 2.674, 8.076], [9.462, 2.972, 15.421], [6.013, 2.256, 8.909], [10.398, 2.091, 14.378], [3.163, 4.462, 7.315], [10.436, 2.83, 9.693], [2.031, 3.935, 12.362], [6.814, 9.712, 11.903], [3.552, 1.296, 5.994], [1.809, 5.321, 7.013], [0.153, 0.309, 12.325], [9.44, 5.14, 6.562], [1.423, 5.681, 8.566], [2.34, 0.419, 6.628], [9.645, 7.068, 11.699], [8.935, 7.883, 5.894], [7.305, 10.165, 7.48], [1.412, 9.451, 10.361], [7.653, 4.002, 12.004], [4.047, 4.688, 8.707], [1.264, 8.144, 6.393], [5.156, 1.198, 8.012], [0.493, 4.634, 6.293], [6.17, 8.001, 9.879], [7.782, 2.496, 11.343], [9.066, 2.384, 10.373], [9.471, 5.82, 8.04], [0.996, 1.225, 6.223], [10.416, 8.448, 5.49], [9.542, 5.775, 12.678], [2.024, 6.709, 6.147], [6.22, 2.295, 5.884], [6.49, 9.203, 6.432], [7.465, 2.416, 8.201], [5.609, 8.139, 7.287], [10.313, 6.99, 10.252], [2.268, 9.375, 6.106], [3.616, 0.152, 10.918], [5.518, 10.246, 5.697], [4.317, 4.953, 22.597], [10.4, 3.691, 16.586], [6.801, 10.202, 20.83], [8.276, 3.202, 22.216], [6.321, 8.524, 17.144], [5.236, 6.736, 16.742], [2.396, 10.254, 17.08], [1.551, 3.199, 20.831], [4.319, 8.451, 22.594], [6.798, 3.203, 20.834], [9.523, 3.21, 20.629], [4.319, 1.452, 22.594], [0.02, 8.506, 18.998], [5.686, 4.953, 21.124], [4.276, 10.204, 20.637], [2.274, 7.108, 16.175], [8.746, 4.053, 14.48], [1.551, 6.699, 20.833], [1.877, 1.447, 22.644], [9.571, 1.454, 22.583], [5.298, 5.008, 19.075], [0.438, 4.949, 21.116], [7.972, 7.472, 17.377], [7.131, 8.453, 22.645], [1.876, 4.946, 22.646], [5.421, 1.491, 19.029], [5.192, 10.282, 17.182], [2.911, 8.313, 18.671], [9.383, 3.169, 18.452], [0.441, 8.448, 21.113], [4.272, 6.704, 20.638], [5.476, 3.054, 16.972], [5.475, 8.31, 18.965], [0.267, 4.906, 18.907], [6.67, 1.344, 17.314], [2.449, 2.367, 15.94], [1.342, 8.505, 17.337], [0.441, 1.448, 21.113], [7.132, 1.451, 22.644], [8.697, 10.198, 13.942], [10.487, 6.731, 16.961], [9.45, 10.397, 18.48], [4.255, 3.283, 18.517], [1.877, 8.45, 22.644], [10.355, 9.76, 16.768], [6.8, 6.702, 20.834], [1.554, 10.199, 20.828], [1.356, 5.23, 16.751], [7.144, 5.903, 13.899], [3.003, 4.942, 17.933], [9.57, 4.954, 22.59], [5.444, 5.83, 14.885], [9.571, 8.45, 22.585], [8.277, 6.7, 22.217], [4.271, 3.207, 20.639], [9.524, 6.703, 20.629], [7.129, 4.952, 22.647], [3.022, 3.198, 22.223], [8.277, 10.2, 22.214], [5.688, 1.451, 21.122], [9.527, 10.202, 20.629], [3.023, 10.198, 22.22], [8.112, 1.558, 18.797], [1.874, 2.846, 14.12], [0.163, 1.446, 18.898], [4.158, 6.609, 18.512], [3.023, 6.698, 22.223], [5.689, 8.452, 21.122], [3.823, 10.307, 18.579], [6.145, 8.948, 15.079], [8.202, 4.754, 18.433], [9.235, 6.413, 18.532], [7.75, 10.039, 17.266], [0.197, 8.083, 12.47], [4.426, 7.162, 13.852], [4.822, 4.041, 14.656], [2.16, 6.851, 13.866], [5.938, 1.371, 15.219], [9.614, 0.841, 13.351], [5.09, 8.55, 13.972], [7.724, 0.019, 12.814], [2.961, 1.695, 18.425], [5.618, 10.492, 14.714], [2.335, 1.329, 17.016], [5.269, 2.776, 15.418], [1.682, 4.814, 14.845], [8.875, 8.762, 15.455], [8.446, 2.272, 16.459]]}, "structure_after_r2SCAN": {"cell_angstrom": [10.5, 10.5, 28.0], "elements": "O Si O O Si Si O O O O O Si O Si O Si O O Si O O O O Si Si O Si O Si O Si O O O Si Si O O Si O O O Si O Si O Si Si Si O O O Si Si O O O Si O O O O O O O Si O O O O O O O O O Hf Hf O O O O O O O O Hf O O O O O O O Hf O O O O O O Hf Hf O O O O Hf O Hf Hf O O O Hf Hf O O O O Hf O O O Hf O Hf O O O Hf Hf Hf O Hf O Hf O Hf Hf Hf Hf O O Hf O O O O Ca O Be Be Be O Be Be Be O Ca O", "tags": "1000001100100110001011011011110010101011100100010011000011100010000010102122111222221221122212122111122111111221111212211121222222222211112211111111111111111111", "positions_angstrom": [[8.38, 9.454, 9.782], [5.124, 1.172, 6.375], [5.323, 3.706, 8.713], [8.865, 1.651, 6.078], [7.66, 2.62, 6.596], [10.136, 1.412, 7.048], [7.985, 1.527, 12.546], [4.474, 9.719, 13.424], [8.237, 4.099, 6.344], [4.528, 6.225, 8.719], [2.15, 9.398, 12.755], [8.641, 9.618, 8.204], [7.549, 8.554, 5.353], [3.355, -0.023, 12.507], [1.392, 2.159, 10.193], [0.167, 6.698, 8.739], [8.772, 8.165, 7.502], [3.753, 8.69, 9.18], [2.77, 9.917, 9.598], [9.89, 0.076, 7.926], [0.344, 4.246, 10.295], [3.044, 1.382, 13.192], [0.75, 8.021, 7.942], [8.219, 4.866, 12.977], [0.823, 9.466, 11.816], [2.434, 0.303, 8.238], [7.254, 8.78, 10.763], [8.072, 7.629, 11.602], [1.855, 3.669, 10.745], [3.16, 4.283, 10.008], [5.025, 7.752, 8.763], [9.002, 6.321, 5.534], [6.393, 2.011, 10.459], [10.246, 2.674, 8.076], [9.261, 2.732, 15.055], [6.013, 2.256, 8.909], [10.268, 1.853, 14.104], [3.163, 4.462, 7.315], [10.426, 2.774, 9.689], [2.027, 3.865, 12.317], [6.627, 9.786, 11.801], [3.552, 1.296, 5.994], [1.809, 5.321, 7.013], [-0.05, 0.24, 12.051], [9.44, 5.14, 6.562], [1.423, 5.681, 8.566], [2.34, 0.419, 6.628], [9.568, 7.095, 11.648], [8.935, 7.883, 5.894], [7.305, 10.165, 7.48], [1.386, 9.348, 10.281], [7.646, 4.021, 11.725], [4.047, 4.688, 8.707], [1.264, 8.144, 6.393], [5.156, 1.198, 8.012], [0.493, 4.634, 6.293], [6.172, 7.97, 9.872], [7.756, 2.446, 11.262], [9.074, 2.259, 10.351], [9.471, 5.82, 8.04], [0.996, 1.225, 6.223], [10.416, 8.448, 5.49], [9.544, 5.745, 12.547], [2.024, 6.709, 6.147], [6.22, 2.295, 5.884], [6.49, 9.203, 6.432], [7.465, 2.416, 8.201], [5.609, 8.139, 7.287], [10.23, 7.008, 10.214], [2.268, 9.375, 6.106], [3.544, 0.129, 10.882], [5.518, 10.246, 5.697], [4.06, 4.638, 22.072], [10.159, 3.398, 16.241], [6.544, 9.886, 20.304], [8.019, 2.887, 21.691], [6.138, 8.19, 16.675], [5.062, 6.391, 16.325], [2.085, 10.01, 16.691], [1.294, 2.883, 20.305], [4.062, 8.135, 22.068], [6.542, 2.888, 20.308], [9.267, 2.895, 20.104], [4.062, 1.136, 22.069], [-0.218, 8.192, 18.494], [5.43, 4.638, 20.598], [4.02, 9.889, 20.111], [2.264, 6.673, 16.054], [8.66, 3.901, 14.166], [1.295, 6.383, 20.307], [1.62, 1.131, 22.119], [9.314, 1.139, 22.057], [5.029, 4.68, 18.549], [0.181, 4.634, 20.59], [7.788, 7.183, 16.91], [6.874, 8.138, 22.12], [1.619, 4.631, 22.12], [5.204, 1.06, 18.479], [4.893, 9.955, 16.39], [2.65, 8.057, 18.275], [9.088, 2.86, 17.996], [0.184, 8.133, 20.588], [4.016, 6.389, 20.113], [5.21, 2.698, 16.474], [5.17, 8.116, 18.435], [0.022, 4.629, 18.435], [6.466, 1.051, 16.831], [2.168, 2.253, 15.912], [1.129, 8.197, 16.9], [0.185, 1.133, 20.587], [6.875, 1.136, 22.118], [8.528, 10.074, 13.754], [10.286, 6.435, 16.454], [9.223, 10.065, 17.939], [3.957, 2.945, 17.992], [1.62, 8.135, 22.119], [10.083, 9.367, 16.256], [6.544, 6.386, 20.309], [1.297, 9.884, 20.302], [1.113, 4.89, 16.512], [7.171, 5.883, 13.66], [2.712, 4.578, 17.686], [9.313, 4.639, 22.064], [5.387, 5.665, 14.46], [9.315, 8.135, 22.06], [8.02, 6.385, 21.692], [4.015, 2.892, 20.114], [9.267, 6.388, 20.103], [6.873, 4.636, 22.122], [2.765, 2.882, 21.698], [8.021, 9.885, 21.689], [5.432, 1.136, 20.597], [9.27, 9.887, 20.103], [2.767, 9.883, 21.695], [7.885, 1.253, 18.326], [1.719, 2.609, 14.006], [-0.045, 1.134, 18.291], [3.842, 6.294, 17.972], [2.766, 6.383, 21.698], [5.433, 8.137, 20.597], [3.644, 9.95, 18.048], [6.089, 8.407, 14.651], [7.959, 4.475, 17.918], [8.993, 6.124, 18.025], [7.474, 9.736, 16.869], [0.138, 8.046, 12.438], [4.252, 6.881, 13.397], [4.907, 3.846, 14.195], [2.042, 6.296, 13.483], [5.892, 1.085, 14.716], [9.434, 0.675, 13.125], [4.963, 8.256, 13.585], [7.411, 0.085, 12.858], [2.729, 1.297, 18.22], [5.242, 10.189, 14.733], [1.904, 1.086, 16.905], [5.252, 2.517, 14.9], [1.473, 4.52, 14.617], [8.655, 8.294, 14.838], [8.186, 2.026, 16.009]]}, "run_times": ["melt and quench of 2 cells with the learned potential PET-MAD, 64 runs (160 atoms): 3,147 to 11,234 s each on 4 vCPUs (AMD EPYC, Intel Xeon).", "r²SCAN relaxation, 128 runs (160 atoms): 100 to 1,109 s each on 16 vCPUs (AMD EPYC, Intel Xeon).", "HSE06 single point, 4 runs (160 atoms): 388 to 697 s each on 16 vCPUs (AMD EPYC, Intel Xeon)."]}